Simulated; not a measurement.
{"formula": "CaMg(CO3)2", "space_group": "R-3", "property": "the electronic and static permittivities, Born charges and optical vibrations at Γ", "method": {"name": "a repeat of the dielectric response, starting from the crystal as relaxed in r²SCAN", "program": "VASP 6.6.1", "run_in": "r²SCAN", "the_first_calculation_was_run_in": "r²SCAN", "as_run": ["VASP calculated the response to a field from finite fields, and the vibrations at Γ from displacements in r²SCAN, for the crystal as our DFT code relaxed it."], "by_quantity": ["birefringence: r²SCAN, of the electrons alone, at long wavelengths; in size", "refractive index: r²SCAN, of the electrons alone, at long wavelengths"], "the_first_calculation_in_general": "Perturbation theory gives the electronic permittivity and, except in most magnets, the Born charges. Where it can't take the ground state's functional, another stands in. Harmonic vibrations give the ions' part. Against measurements, r²SCAN's electronic permittivity was typically 5% off (HSE06's 2%), at worst 31% high or 66% low, and the top frequency 3%. Across 120 crystals, r²SCAN's static permittivity was typically 4% off below 20, and 21% above. Our DFT code gives the electrons' response and force constants. A repeat uses VASP. Our own scripts take slopes where runs give only forces or Berry phases, impose symmetry and sum rules, find the modes, and apply Gonze and Lee's formulas.", "caveats": ["VASP's response to a field is on a fixed k-mesh, and unlike our DFT code's has no test of its own error."]}, "notes": ["VASP calculated the response to a field from finite fields, and the vibrations at Γ from displacements in r²SCAN, for the crystal as our DFT code relaxed it.", "VASP's response to a field is on a fixed k-mesh, and unlike our DFT code's has no test of its own error. We set its finite fields up to 2.5 times as strong as those from which VASP warns of tunnelling."], "values": {"electronic_permittivity": 2.64, "static_permittivity": 7.5, "refractive_index": 1.626, "birefringence": 0.171, "lowest_optical_vibration_at_Γ_in_cm⁻¹": 152, "highest_vibration_at_Γ_without_the_longitudinal_shift_in_cm⁻¹": 1445, "highest_vibration_at_Γ_with_the_longitudinal_shift_in_cm⁻¹": 1579}, "structure": {"cell": {"a": 4.81, "c": 15.938}, "sites": [["Ca", "3a", 0, 0, 0], ["Mg", "3b", 0, 0, 0.5], ["C", "6c", 0, 0, 0.2427], ["O", "18f", 0.0344, 0.2827, 0.2437]], "relaxed_in": "r²SCAN", "starting_structure": "a measured one from the Crystallography Open Database"}, "notes_on_the_results": {"notes": ["Electronic permittivity ε∞, with the ions held: 2.82 in the plane of a and b and 2.28 along c, with a mean of 2.64. Well below the gap and above the vibrations, the mean gives a refractive index of 1.626, and the birefringence is 0.171, with the lower index for a field along c.", "Born charges in e, as means over directions: Ca +2.44, Mg +2.25, C +2.22 (principal values +0.42, +3.12 and +3.12), O −1.52 (principal values −2.46, −1.28 and −0.82).", "Static permittivity, with the ions free and the cell held: 8.03 in the plane of a and b and 6.35 along c, with a mean of 7.47. Of the 4.83 that the ions add to the mean, 1.39 comes from the vibration at 152 cm⁻¹ (kinetic energy 59% O and 37% Ca), 1.19 from that at 355 cm⁻¹ (63% Mg and 31% O) and 0.88 from that at 154 cm⁻¹ (69% O and 27% Ca). The polar vibrations' mean frequency, weighted by what each adds and taken over inverse squares, is 203 cm⁻¹.", "Optical vibrations at Γ, without the longitudinal shift, run from 152 to 1445 cm⁻¹, and number 27. The lowest one's kinetic energy is 59% O and 37% Ca, and the highest one's 74% C and 26% O. With the field that a long polar wave brings, the highest frequency in any direction is 1579 cm⁻¹."]}, "run_times": {"this_calculation": ["VASP, r²SCAN finite-field permittivity and Born charges with their ground state (10 atoms, 4×4×4 k-mesh): 12 min on 16 vCPUs (AMD EPYC).", "VASP, r²SCAN forces in one displaced cell for Γ phonons, 10 runs (10 atoms, 98 k-points): 53 to 75 s each on 16 vCPUs, summing to 10 min.", "Together these used 6.0 vCPU-hours."]}}